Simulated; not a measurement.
{"formula": "CoAgZn6", "space_group": "P4/mmm", "property": "relaxed structure and formation energy", "method": {"name": "r²SCAN", "program": "dft", "known_error": "On magnetic metals in our tests, it missed measured formation enthalpies by 0.08 eV per atom and volumes by 2% on average. Its competing phases and elements may have used any of our builds. Put on one zero, their energies agreed within 0.13 meV per atom in nine of ten, but about one magnetic run in fifty ended in another state."}, "notes": ["A learned potential took the relaxation's first steps, and DFT finished it. No distortion of lower symmetry was looked for, except any that an order of spins or orbitals brings, so the crystal may be unstable against one.", "The hull is built from a list of measured and predicted phases of these elements, in the same method. Most of those were relaxed by a learned potential and then loosely by DFT, which in a few left the potential's cell as it was.", "In our tests the cohesive energies of 22 transition metals missed by 0.4 eV per atom on average, and a compound carries its elements' errors in proportion.", "The states at the Fermi level are averaged over about 0.1 eV.", "A label such as Zn1 counts that element's sites, in the structure's order.", "The formation energy is relative to ferromagnetic fcc Co (lower in r²SCAN than its usual form), fcc Ag and hcp Zn.", "Our list of phases has no other structure of this formula, so none was compared.", "r²SCAN puts the magnetic metals Cr, Fe and Co too low in energy beside many of their compounds, so one that has been made can seem unstable, most of all where that element is among its competing phases. In our tests, the formation energies of CoSb, Co₂P, Zr₂Co, HfCo₂, FeGe, FeSi and Cr₃Si lay about 0.1 to 0.2 eV per atom above measured ones, but those of Pt's alloys with Cr or Fe (CrPt₃, FePt, FePt₃ and Fe₃Pt) lay about as far below.", "r²SCAN can give a metal moments that are too large, or that the real one lacks, and can choose the wrong order."], "values": {"formation_energy_eV_per_atom": -0.002, "energy_above_hull_meV_per_atom": 60, "cohesive_energy_eV_per_atom": 2.06, "band_gap_eV": 0.0, "states_at_fermi_level_per_eV_per_atom": 0.2, "unenhanced_sommerfeld_coefficient_mJ_per_K2_per_mol_of_atoms": 0.47, "density_g_per_cm3": 8.43, "volume_Å3_per_atom": 13.76, "magnetic_order": "ferromagnetic", "kind_of_order_is_decided_in_this_method": true, "net_moment_μB_per_formula_unit": 1.33, "dimensions_of_bonding": 3, "is_polar": false, "nearest_neighbours_Å": {"Co–Zn": 2.64, "Zn–Zn": 2.64, "Ag–Zn": 2.65}, "neighbours": {"Co": "12 Zn (8 at 2.64 and 4 at 2.65 Å) [cuboctahedron]", "Ag": "12 Zn (4 at 2.65 and 8 at 2.79 Å) [cuboctahedron]", "Zn1": "8 Zn at 2.64 Å and 4 Co at 2.65 Å [cuboctahedron]", "Zn2": "4 Ag at 2.65 Å and 8 Zn at 2.79 Å [cuboctahedron]", "Zn3": "2 Co at 2.64 Å, 8 Zn (2 at 2.64, 4 at 2.65 and 2 at 2.79 Å) and 2 Ag at 2.79 Å [cuboctahedron]"}, "shortest_distances_of_other_pairs_Å": {"Co–Co": 3.75, "Ag–Ag": 3.75, "Co–Ag": 3.92}, "lowest_mixture_of_other_formulas": [{"formula": "Co2Zn11", "space_group": "I-43m", "share_of_atoms": 0.677, "formation_energy_eV_per_atom": -0.065, "structure_is_from": "the Materials Project"}, {"formula": "Ag6Zn7", "space_group": "R-3m", "share_of_atoms": 0.271, "formation_energy_eV_per_atom": -0.052, "structure_is_from": "Alexandria"}, {"formula": "Co2Zn3", "space_group": "P4_132", "share_of_atoms": 0.052, "formation_energy_eV_per_atom": -0.069, "structure_is_from": "our own calculations"}], "energy_above_that_mixture_meV_per_atom": 60}, "structure": {"cell": {"a": 3.747, "c": 7.844}, "sites": [["Co", "1a", 0, 0, 0], ["Ag", "1b", 0, 0, 0.5], ["Zn", "1c", 0.5, 0.5, 0], ["Zn", "1d", 0.5, 0.5, 0.5], ["Zn", "4i", 0, 0.5, 0.2368]], "relaxed_in": "r²SCAN", "before_relaxation": {"source": "a calculated one from the Alexandria database", "space_group": "P4/mmm", "cell": {"a": 3.813, "c": 7.841}, "sites": [["Co", "1a", 0, 0, 0], ["Ag", "1b", 0, 0, 0.5], ["Zn", "1c", 0.5, 0.5, 0], ["Zn", "1d", 0.5, 0.5, 0.5], ["Zn", "4i", 0, 0.5, 0.2305]]}}, "run_times": {"relaxation_and_ground_state": ["The learned potential PET-OMat, first guess at the structure, which DFT may not use (8 atoms): 7 s on 4 vCPUs (AMD EPYC).", "r²SCAN single point, 20 runs: from 11 s (8 atoms, 294 k-points, light settings) to 54 s (16 atoms, 147 k-points, spin-polarised, light settings) on 4 vCPUs (Intel Xeon), summing to 9.4 min.", "r²SCAN single point, 9 runs (spin-polarised): from 6 s (16 atoms, 192 k-points, light settings) to 47 s (32 atoms, 108 k-points, light settings) on 16 vCPUs, summing to 3.1 min.", "r²SCAN relaxation, 9 runs (spin-polarised): from 12 s (8 atoms, 384 k-points, 6 steps) to 56 s (16 atoms, 440 k-points, 5 steps) on 16 vCPUs, summing to 3.9 min.", "r²SCAN single point with band energies (8 atoms, 784 k-points, bands at 205 k-points, spin-polarised): 22 s on 16 vCPUs (Intel Xeon).", "Together these used 2.6 vCPU-hours."]}}